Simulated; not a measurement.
{"formula": "BiInS2", "space_group": "P2_1/m", "property": "band gap", "method": {"name": "HSE06, without phonons or spin–orbit coupling, but for the values that name the coupling", "program": "dft", "known_error": "In our tests on 56 compounds of Tl, Pb or Bi, HSE06 without spin–orbit coupling missed the measured gap by 0.5 eV on average, and was usually too wide."}, "notes": ["HSE06's band edges were sought on its k-mesh, at points where the ground state's bands lie at or near their edges, and where its own levels pointed to a narrower gap. So a place that symmetry doesn't fix is usually taken from those bands, and is only rough.", "The change that spin–orbit coupling makes to the gap is from HSE06 made self-consistent with it.", "In our tests on 16 gaps under 4 eV, HSE06 with the coupling was 0.2 eV narrower than measured on average, and it can be 1 eV narrower in an ionic crystal.", "Coordinates of k are in the reciprocal axes of the conventional cell.", "The remaining notes are on the crystal's structure and ground state.", "The ground state's two gaps alone don't show whether spin–orbit coupling has inverted the bands."], "caution": "Some of these results are doubtful; see the notes after them.", "structure": {"cell": {"a": 6.409, "b": 3.901, "c": 9.163, "beta": 105.32}, "sites": [["Bi", "2e", 0.0618, 0.25, 0.319], ["In", "2e", 0.4239, 0.25, 0.1584], ["S", "2e", 0.3115, 0.25, 0.8532], ["S", "2e", 0.7369, 0.25, 0.5106]], "relaxed_in": "r²SCAN+rVV10", "starting_structure": "a calculated one from the Alexandria database"}, "values": {"band_gap_eV": 0.83, "gap_type": "indirect", "valence_top_at": "near k = (0.16, 0.03, −0.36)", "conduction_bottom_at": "zone-boundary point k = (0, 0, 0.5)", "least_direct_gap_eV": 0.9, "least_direct_gap_at": "near k = (0.05, 0, −0.48)", "band_gap_with_spin_orbit_eV": 0.6, "least_direct_gap_with_spin_orbit_eV": 0.7}, "ground_state": {"method": "r²SCAN+rVV10", "program": "dft", "energy_above_hull_meV_per_atom": 158, "band_gap_eV": 0.61, "band_gap_with_spin_orbit_eV": 0.37, "magnetic_order": "none"}, "notes_on_the_results": {"notes": ["At their nearest, the two edges' k-points lie 0.22 Å⁻¹ apart.", "In so narrow a gap the coupling may have inverted the bands, which this calculation doesn't check.", "The remaining notes are on the crystal's structure and ground state.", "Another structure of this formula, one from Alexandria in space group P2_1/m too but with its atoms arranged differently, lies 129 meV per atom below the crystal."]}, "run_times": {"this_property": ["HSE06 single point with band energies, 3 runs (8 atoms, bands at 6 k-points): from 20 s (50 k-points) to 24 s (30 k-points) on 16 vCPUs (AMD EPYC), summing to 68 s.", "HSE06+SOC single point with band energies (8 atoms, 50 k-points, bands at 4 k-points): 2.1 min on 16 vCPUs (AMD EPYC).", "Together these used 51 vCPU-minutes."]}}